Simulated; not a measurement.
{"formula": "(NH4)6Sb4(SO4)3F12", "space_group": "P3", "property": "the electronic and static permittivities, Born charges and optical vibrations at Γ", "method": {"name": "the dielectric response, starting from the crystal as relaxed in r²SCAN0", "program": "our DFT code", "in_general": "Perturbation theory gives the electronic permittivity and, except in most magnets, the Born charges. Where it can't take the ground state's functional, another stands in. Harmonic vibrations give the ions' part. Against measurements, r²SCAN's electronic permittivity was typically 5% off (HSE06's 2%), at worst 31% high or 66% low, and the top frequency 3%. Across 120 crystals, r²SCAN's static permittivity was typically 4% off below 20, and 21% above. Our DFT code gives the electrons' response and force constants. A repeat uses VASP. Our own scripts take slopes where runs give only forces or Berry phases, impose symmetry and sum rules, find the modes, and apply Gonze and Lee's formulas."}, "values": {"electronic_permittivity": null, "static_permittivity": null, "refractive_index": null, "birefringence": null, "lowest_optical_vibration_at_Γ_in_cm⁻¹": null, "highest_vibration_at_Γ_without_the_longitudinal_shift_in_cm⁻¹": null, "highest_vibration_at_Γ_with_the_longitudinal_shift_in_cm⁻¹": null}, "structure": {"cell": {"a": 16.979, "c": 7.479}, "sites": [["N", "3d", 0.0305, 0.2752, 0], ["N", "3d", 0.0592, 0.4813, 0.6886], ["N", "3d", 0.1266, 0.7401, 0.4721], ["N", "3d", 0.2662, 0.2329, 0.7921], ["N", "3d", 0.3887, 0.1181, 0.358], ["N", "3d", 0.4558, 0.3956, 0.1552], ["H", "3d", 0.0067, 0.5625, 0.1689], ["H", "3d", 0.0404, 0.2467, 0.1112], ["H", "3d", 0.0256, 0.7929, 0.7677], ["H", "3d", 0.059, 0.2617, 0.8922], ["H", "3d", 0.0517, 0.4764, 0.552], ["H", "3d", 0.0802, 0.6734, 0.4904], ["H", "3d", 0.0731, 0.5436, 0.7334], ["H", "3d", 0.0609, 0.3441, 0.0191], ["H", "3d", 0.1103, 0.4697, 0.7239], ["H", "3d", 0.092, 0.7744, 0.4499], ["H", "3d", 0.1664, 0.7485, 0.3645], ["H", "3d", 0.1667, 0.7653, 0.5826], ["H", "3d", 0.2596, 0.1731, 0.7474], ["H", "3d", 0.2789, 0.2393, 0.9269], ["H", "3d", 0.2855, 0.0371, 0.9776], ["H", "3d", 0.3186, 0.2849, 0.7236], ["H", "3d", 0.3321, 0.1164, 0.3077], ["H", "3d", 0.3909, 0.0611, 0.3221], ["H", "3d", 0.3989, 0.3335, 0.1743], ["H", "3d", 0.3874, 0.1215, 0.4937], ["H", "3d", 0.4458, 0.1734, 0.3119], ["H", "3d", 0.4328, 0.0002, 0.7432], ["H", "3d", 0.5038, 0.4069, 0.2497], ["H", "3d", 0.4816, 0.4, 0.0304], ["Sb", "1a", 0, 0, 0.0123], ["Sb", "1b", "1/3", "2/3", 0.4662], ["Sb", "1c", "2/3", "1/3", 0.3936], ["Sb", "3d", 0.0189, 0.1522, 0.5146], ["Sb", "3d", 0.2191, 0.7192, 0.966], ["Sb", "3d", 0.5033, 0.201, 0.8758], ["S", "3d", 0.1256, 0.5088, 0.2333], ["S", "3d", 0.1966, 0.1729, 0.2441], ["S", "3d", 0.4956, 0.3631, 0.6107], ["O", "3d", 0.0169, 0.8209, 0.4256], ["O", "3d", 0.0369, 0.8778, 0.1257], ["O", "3d", 0.0398, 0.448, 0.321], ["O", "3d", 0.1282, 0.4739, 0.0531], ["O", "3d", 0.1337, 0.5992, 0.2136], ["O", "3d", 0.201, 0.0881, 0.2585], ["O", "3d", 0.2022, 0.5163, 0.3373], ["O", "3d", 0.2827, 0.2454, 0.1769], ["O", "3d", 0.4151, 0.3691, 0.568], ["O", "3d", 0.4711, 0.2665, 0.6198], ["O", "3d", 0.5316, 0.4052, 0.787], ["O", "3d", 0.566, 0.4091, 0.4736], ["F", "3d", 0.0567, 0.2612, 0.3795], ["F", "3d", 0.1001, 0.6461, 0.8552], ["F", "3d", 0.1008, 0.0288, 0.8495], ["F", "3d", 0.1025, 0.2352, 0.6992], ["F", "3d", 0.1613, 0.7704, 0.1016], ["F", "3d", 0.1934, 0.4306, 0.7764], ["F", "3d", 0.2363, 0.651, 0.6288], ["F", "3d", 0.2465, 0.0704, 0.6265], ["F", "3d", 0.3961, 0.1986, 0.9723], ["F", "3d", 0.4204, 0.1012, 0.7258], ["F", "3d", 0.4722, 0.1035, 0.0467], ["F", "3d", 0.5626, 0.2753, 0.2334]], "relaxed_in": "r²SCAN0", "starting_structure": "one from the Crystallography Open Database (Waskowska and Lis, Acta Crystallographica C (39,1983-), 1988), to which we added H by geometry, and in which we moved one misplaced Sb site"}, "notes_on_the_results": {"notes": ["Permittivity: no result. This cell's response would need more memory than we allow."]}, "run_times": {"this_calculation": ["Our DFT code, r²SCAN0 DFPT Γ-point phonons with their ground state, out of memory (183 atoms, 3 k-points): 23 min on 32 vCPUs (Intel Xeon)."]}}